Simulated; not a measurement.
{"formula": "LaTiNbO6", "space_group": "P-31c", "property": "Bader charges", "method": {"name": "r²SCAN, with Bader's analysis of the density", "program": "our DFT code", "known_error": "In our tests on over 100 crystals, our DFT code's and VASP's mean charges of an element differed by 0.01 e in the median, and by about 0.3 e at most, in perchlorates, where our DFT code's match a calculation with all the electrons."}, "notes": ["A Bader charge is not an oxidation state: in a salt it's usually smaller, and in an alloy it also counts how the atoms share the space.", "Our own script averages the atoms' charges, and gives any maximum of the density on a bond between two like atoms of a non-metal or metalloid to those atoms.", "The remaining notes are on the crystal's structure and ground state.", "In a wide-gap oxide of Ti, V, Nb, Ta, Mo or W, the gap in r²SCAN is typically 0 to 15% below the measured edge of absorption, by our tests."], "values": {"mean_charges_e": {"La": 2.31, "Ti": 2.34, "Nb": 2.87, "O": -1.25}, "mean_basin_volumes_Å3": {"La": 19.2, "Ti": 6.8, "Nb": 8.8, "O": 14.5}}, "structure": {"cell": {"a": 5.216, "c": 10.322}, "sites": [["La", "2b", 0, 0, 0], ["Ti", "2c", "1/3", "2/3", 0.25], ["Nb", "2d", "2/3", "1/3", 0.25], ["O", "12i", 0.0035, 0.3758, 0.1444]], "relaxed_in": "r²SCAN", "starting_structure": "a calculated one from the Alexandria database"}, "ground_state": {"method": "r²SCAN", "program": "our DFT code", "energy_above_hull_meV_per_atom": 23, "magnetic_order": "none"}, "notes_on_the_results": {"notes": ["The remaining notes are on the crystal's structure and ground state.", "The crystal lies 23 meV per atom above another structure of this formula, one from the Materials Project in space group Pna2_1."]}, "run_times": {"this_property": ["Our DFT code, r²SCAN single point with Bader charges (18 atoms, 196 k-points): 32 s on 4 vCPUs (AMD EPYC)."]}}